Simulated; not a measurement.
{"material": "amorphous SiO₂/largely crystalline HfO₂ with an oxide layer of 50% Hg and 50% Ta", "family": "dipole layers between amorphous silica and largely crystalline hafnia", "design": {"dopant": "Hg", "codopant": "Ta", "share": 50}, "added_cations_1e14_per_cm2": {"Hg": 3.63, "Ta": 3.63}, "method": "Learned potentials made this structure. NEP89 quenched the two films, and PET-MAD relaxed them, and then, with every mass set to 25 u, melted the middle of the stack at 5000 K, held it at 3200 K for 4.5 ps, cooled it to 1400 K in 9 ps and then to 100 K, and relaxed it. r²SCAN at 500 eV (PAW, Γ point, dipole correction) then relaxed it for up to 12 steps, towards 0.12 eV/Å. Atoms tagged 0 stayed where the potentials put them, and those tagged 2 moved as one body. The undoped stacks' and crystalline oxides' values were calculated beforehand in the DFT code, with the same PAW files. A threshold shift is the vacuum step of a blank, which is the same stack with a layer of HfO₂, less this stack's.", "check_against_measurements": "This method missed its check: for six elements, differences between mean shifts were 0.32 V off, where 0.25 was allowed and predicting no change gives 0.44. That supports a large change's direction, and not its size. The other quantities are unchecked. No measured shift was compared for Hg.", "limits": "There is no silicon channel, gate metal or fixed charge, and the layer was put at the interface by hand. The potentials have no explicit long-range electrostatics. PET-MAD's energies favour large dipoles more than r²SCAN's do, so it probably exaggerates differences between layers. The slab's free faces can set its gap. The melt's height is fixed by an assumed volume for each oxide, which the added thickness mostly repeats.", "note": "This is one small glass. Its step scatters from glass to glass by 0.6 to 1.2 V, depending on the layer, so only the mean of many is a prediction. A state's shares are as the DFT code divides it among the atoms, and another division would give other shares.", "zero_of_the_shifts": "The blank only adds HfO₂ to HfO₂, which should shift nothing, yet its vacuum step lies 0.26 ± 0.05 V from that of the stack with no layer, for an unknown cause. So the zero of these shifts is unsure by about that much, and those from the blank were mostly more negative than the measured ones.", "r2SCAN": {"vacuum_step_hafnia_less_silica_eV": -1.301, "slab_gap_eV": 2.928, "highest_filled_state_shares": {"O": 0.95, "Si": 0.0, "Hf": 0.04, "Ta": 0.0, "Hg": 0.01}, "lowest_empty_state_shares": {"O": 0.48, "Si": 0.01, "Hf": 0.06, "Ta": 0.05, "Hg": 0.4}, "threshold_shift_V": 0.284, "largest_force_left_eV_per_angstrom": 0.109, "dopants": {"Hg": {"effective_coordination_number": 2.62, "oxygen_bond_angstrom": 2.089, "share_of_its_oxygens_on_Si": 0.4, "share_of_its_oxygens_on_Hf": 0.5}, "Ta": {"effective_coordination_number": 5.1, "oxygen_bond_angstrom": 1.949, "share_of_its_oxygens_on_Si": 0.25, "share_of_its_oxygens_on_Hf": 0.6}}, "Si_O_Si_bridges": 43, "oxygens_on_one_Si": 10, "O_O_bonds": 0}, "structure_from_the_learned_potentials": {"cell_angstrom": [10.5, 10.5, 30.0], "elements": "O Si O O O Si Si Si Si O O Si O O O O Si O O O O O O Si O Si O O O O O Si O O O O Si O O Si O O Si O Si Si O O O Si Si Si Si O Si Si O Si O O O Si Si O O O O O O O O O O Hf O O O Hf Hf Hf O O O Hf O O O O Hf Hf Hf Hf O Hf Hf O O O O O Hf Hf O O O Hf Hf Hf O O O O O O O Hf O O O O O O O Hf O O Hf Hf Hf O O Hf O O O O Hf O O O O O O Hf O O O O Ta Ta O Hg O Ta O O O O Ta Hg O Hg O O Hg O", "tags": "1001110111111100000110001101011101111010101110000101000111010000011100012222111221212111111121221122212122212222111211122112121221112211221122121111111111111111111111", "positions_angstrom": [[4.233, 1.334, 12.793], [4.524, 10.298, 6.14], [1.972, 4.996, 6.686], [3.372, 10.375, 10.252], [2.393, 4.838, 11.173], [5.188, 2.223, 11.806], [3.104, 3.962, 7.256], [9.48, 7.944, 12.505], [5.665, 7.13, 10.47], [1.232, 8.849, 10.167], [8.968, 6.64, 13.305], [1.754, 8.096, 13.46], [1.149, 0.534, 11.584], [7.675, 3.244, 10.729], [4.598, 0.019, 7.778], [3.506, 0.895, 5.477], [0.924, 6.164, 7.151], [7.426, 4.479, 6.533], [9.435, 8.549, 8.85], [8.658, 5.054, 15.257], [8.403, 9.155, 12.652], [1.912, 10.171, 7.081], [0.801, 6.593, 8.72], [9.848, 1.529, 6.484], [1.672, 6.515, 13.124], [7.867, 6.274, 14.42], [3.828, 8.836, 5.916], [4.578, 0.154, 15.581], [4.62, 3.964, 6.589], [1.732, 3.934, 13.511], [4.436, 6.122, 10.25], [0.13, 7.775, 9.676], [3.237, 8.404, 8.434], [6.132, 1.258, 10.881], [6.531, 5.65, 13.778], [2.075, 8.264, 15.029], [2.1, 9.826, 11.145], [7.57, 10.186, 7.733], [8.36, 1.264, 12.403], [2.565, 8.672, 6.96], [6.581, 10.452, 13.989], [9.697, 3.078, 6.891], [7.742, 1.585, 10.918], [5.67, 7.42, 12.06], [5.229, 6.55, 13.366], [2.15, 1.126, 6.36], [9.974, 0.565, 7.797], [9.91, 5.659, 6.767], [6.497, 2.114, 7.12], [3.727, 4.689, 10.252], [7.138, 0.727, 6.55], [8.153, 0.052, 13.469], [8.919, 4.444, 7.239], [8.658, 4.427, 8.857], [4.135, 9.626, 9.063], [7.33, 4.537, 9.754], [5.384, 8.575, 9.702], [2.478, 5.168, 12.766], [6.092, 4.233, 8.735], [2.668, 8.931, 12.408], [2.488, 2.455, 7.255], [8.942, 10.105, 8.615], [6.124, 3.7, 7.192], [1.508, 7.546, 6.477], [8.492, 1.073, 5.705], [6.989, 6.082, 10.245], [8.545, 0.554, 9.93], [9.86, 7.332, 11.043], [3.309, 4.565, 8.721], [6.03, 0.002, 5.604], [0.724, 1.404, 5.627], [4.513, 3.399, 10.908], [3.501, 2.783, 22.706], [5.251, 3.9, 22.987], [0.004, 5.31, 22.505], [5.244, 5.271, 24.456], [7.515, 9.703, 16.826], [6.734, 10.383, 20.426], [7.306, 5.394, 20.329], [7.004, 1.317, 24.096], [7.002, 0.06, 22.514], [1.155, 1.319, 19.838], [1.75, 0.021, 24.468], [3.419, 0.814, 17.099], [6.999, 8.034, 22.697], [5.328, 9.156, 20.862], [1.869, 9.526, 20.919], [9.498, 2.472, 16.684], [2.614, 8.05, 19.718], [3.193, 0.936, 20.574], [10.485, 5.183, 20.349], [0.431, 2.299, 18.105], [3.49, 5.311, 22.505], [5.581, 2.622, 19.291], [8.755, 3.899, 22.99], [8.748, 5.273, 24.457], [4.663, 2.442, 17.527], [6.909, 1.109, 18.784], [8.757, 0.021, 24.466], [5.252, 0.022, 24.47], [5.249, 9.152, 22.997], [3.349, 4.855, 20.344], [3.498, 0.059, 22.513], [4.868, 7.663, 14.459], [0.004, 2.784, 22.707], [3.495, 6.562, 24.09], [1.752, 3.901, 22.993], [10.482, 10.157, 19.991], [0.003, 0.061, 22.509], [10.498, 8.035, 22.7], [5.255, 2.464, 24.516], [1.744, 7.714, 24.52], [6.713, 6.636, 18.705], [3.557, 4.867, 18.347], [5.374, 4.284, 20.767], [3.503, 1.314, 24.096], [1.67, 6.44, 20.258], [4.21, 6.793, 19.86], [4.036, 5.461, 13.141], [1.754, 2.463, 24.523], [5.249, 7.711, 24.518], [0.248, 8.62, 13.234], [7.017, 4.005, 18.817], [6.996, 6.564, 24.086], [3.542, 10.437, 18.892], [6.994, 5.31, 22.501], [4.854, 6.648, 17.901], [8.75, 9.152, 22.993], [0.004, 1.312, 24.097], [5.301, 1.312, 20.814], [7.465, 7.508, 15.361], [5.961, 8.939, 15.516], [7.006, 2.785, 22.703], [8.745, 7.714, 24.517], [2.18, 5.038, 15.933], [3.524, 2.753, 19.85], [1.747, 9.152, 22.994], [3.497, 8.034, 22.706], [5.044, 5.253, 16.391], [1.64, 4.013, 20.968], [1.748, 5.272, 24.467], [8.753, 2.464, 24.523], [8.663, 9.614, 20.732], [10.497, 6.566, 24.09], [10.226, 7.65, 16.569], [8.986, 6.483, 19.992], [8.757, 4.1, 20.908], [6.856, 1.904, 15.843], [5.412, 1.666, 14.449], [8.284, 0.892, 16.645], [0.075, 4.122, 18.667], [1.547, 2.189, 12.564], [0.783, 8.755, 18.794], [1.369, 8.49, 16.795], [1.656, 10.347, 16.749], [2.154, 2.461, 17.088], [9.645, 0.559, 18.307], [6.134, 2.776, 13.066], [3.604, 4.037, 16.574], [7.786, 4.297, 16.977], [5.15, 8.426, 17.195], [8.452, 7.524, 17.736], [4.103, 2.829, 15.113], [2.764, 7.565, 17.72], [0.232, 4.999, 15.495], [8.954, 0.373, 14.874]]}, "structure_after_r2SCAN": {"cell_angstrom": [10.5, 10.5, 30.0], "elements": "O Si O O O Si Si Si Si O O Si O O O O Si O O O O O O Si O Si O O O O O Si O O O O Si O O Si O O Si O Si Si O O O Si Si Si Si O Si Si O Si O O O Si Si O O O O O O O O O O Hf O O O Hf Hf Hf O O O Hf O O O O Hf Hf Hf Hf O Hf Hf O O O O O Hf Hf O O O Hf Hf Hf O O O O O O O Hf O O O O O O O Hf O O Hf Hf Hf O O Hf O O O O Hf O O O O O O Hf O O O O Ta Ta O Hg O Ta O O O O Ta Hg O Hg O O Hg O", "tags": "1001110111111100000110001101011101111010101110000101000111010000011100012222111221212111111121221122212122212222111211122112121221112211221122121111111111111111111111", "positions_angstrom": [[4.127, 1.371, 12.711], [4.524, 10.298, 6.14], [1.972, 4.996, 6.686], [3.352, 10.381, 10.233], [2.325, 4.922, 11.121], [5.118, 2.254, 11.758], [3.104, 3.962, 7.256], [9.384, 7.997, 12.483], [5.651, 7.148, 10.456], [1.222, 8.837, 10.165], [8.855, 6.713, 13.307], [1.657, 8.161, 13.439], [1.111, 0.578, 11.492], [7.657, 3.26, 10.725], [4.598, 0.019, 7.778], [3.506, 0.895, 5.477], [0.924, 6.164, 7.151], [7.426, 4.479, 6.533], [9.435, 8.549, 8.85], [8.505, 5.187, 15.281], [8.285, 9.19, 12.637], [1.912, 10.171, 7.081], [0.801, 6.593, 8.72], [9.848, 1.529, 6.484], [1.582, 6.585, 13.081], [7.733, 6.383, 14.414], [3.828, 8.836, 5.916], [4.368, 0.257, 15.497], [4.62, 3.964, 6.589], [1.62, 3.987, 13.426], [4.413, 6.157, 10.23], [0.117, 7.767, 9.683], [3.237, 8.404, 8.434], [6.076, 1.301, 10.83], [6.411, 5.706, 13.798], [1.932, 8.341, 15.013], [2.068, 9.853, 11.118], [7.57, 10.186, 7.733], [8.266, 1.286, 12.389], [2.565, 8.672, 6.96], [6.426, 10.514, 13.937], [9.697, 3.078, 6.891], [7.692, 1.6, 10.89], [5.635, 7.437, 12.043], [5.121, 6.597, 13.341], [2.15, 1.126, 6.36], [9.974, 0.565, 7.797], [9.91, 5.659, 6.767], [6.497, 2.114, 7.12], [3.68, 4.74, 10.248], [7.138, 0.727, 6.55], [8.006, 0.084, 13.449], [8.919, 4.444, 7.239], [8.658, 4.427, 8.857], [4.135, 9.626, 9.063], [7.325, 4.554, 9.748], [5.387, 8.597, 9.692], [2.376, 5.232, 12.718], [6.092, 4.233, 8.735], [2.6, 8.999, 12.417], [2.488, 2.455, 7.255], [8.942, 10.105, 8.615], [6.124, 3.7, 7.192], [1.508, 7.546, 6.477], [8.492, 1.073, 5.705], [6.974, 6.101, 10.229], [8.52, 0.564, 9.924], [9.805, 7.356, 11.041], [3.309, 4.565, 8.721], [6.03, 0.002, 5.604], [0.724, 1.404, 5.627], [4.448, 3.443, 10.887], [3.169, 2.984, 22.612], [4.919, 4.101, 22.894], [-0.328, 5.511, 22.412], [4.913, 5.472, 24.362], [7.276, 9.814, 16.82], [6.411, 10.541, 20.33], [6.972, 5.566, 20.24], [6.672, 1.518, 24.003], [6.67, 0.261, 22.421], [0.857, 1.487, 19.765], [1.418, 0.222, 24.375], [3.137, 0.952, 16.965], [6.667, 8.235, 22.604], [4.958, 9.35, 20.763], [1.563, 9.7, 20.835], [9.258, 2.603, 16.591], [2.355, 8.217, 19.654], [2.896, 1.108, 20.469], [10.18, 5.365, 20.246], [0.177, 2.466, 18.017], [3.158, 5.512, 22.412], [5.283, 2.788, 19.212], [8.423, 4.1, 22.896], [8.416, 5.475, 24.363], [4.392, 2.572, 17.446], [6.634, 1.291, 18.729], [8.425, 0.222, 24.373], [4.92, 0.223, 24.376], [4.917, 9.353, 22.903], [3.034, 5.022, 20.241], [3.166, 0.26, 22.419], [4.707, 7.732, 14.392], [-0.328, 2.985, 22.614], [3.163, 6.763, 23.997], [1.42, 4.102, 22.9], [10.195, 10.322, 19.926], [-0.329, 0.262, 22.415], [10.166, 8.236, 22.607], [4.923, 2.665, 24.423], [1.412, 7.915, 24.427], [6.397, 6.784, 18.641], [3.276, 5.008, 18.238], [5.065, 4.456, 20.681], [3.171, 1.516, 24.003], [1.363, 6.62, 20.152], [3.922, 6.933, 19.782], [3.938, 5.506, 13.097], [1.422, 2.665, 24.43], [4.917, 7.912, 24.425], [0.153, 8.69, 13.187], [6.718, 4.162, 18.748], [6.664, 6.765, 23.992], [3.243, 10.626, 18.77], [6.662, 5.511, 22.408], [4.57, 6.786, 17.813], [8.418, 9.353, 22.899], [-0.328, 1.514, 24.003], [4.989, 1.481, 20.726], [7.295, 7.643, 15.306], [5.752, 9.042, 15.453], [6.674, 2.986, 22.609], [8.413, 7.915, 24.424], [2.004, 5.155, 15.789], [3.218, 2.927, 19.76], [1.415, 9.353, 22.9], [3.165, 8.236, 22.613], [4.848, 5.366, 16.327], [1.316, 4.189, 20.872], [1.416, 5.473, 24.374], [8.421, 2.666, 24.43], [8.351, 9.801, 20.644], [10.166, 6.767, 23.997], [10.005, 7.754, 16.499], [8.686, 6.655, 19.838], [8.446, 4.306, 20.818], [6.648, 1.997, 15.79], [5.232, 1.743, 14.401], [8.084, 0.992, 16.596], [-0.215, 4.289, 18.564], [1.486, 2.246, 12.466], [0.536, 8.962, 18.698], [1.118, 8.625, 16.725], [1.392, 10.491, 16.604], [1.893, 2.617, 16.996], [9.379, 0.714, 18.232], [6.025, 2.822, 13.025], [3.408, 4.157, 16.475], [7.568, 4.438, 16.948], [4.894, 8.557, 17.109], [8.206, 7.711, 17.715], [3.894, 2.905, 15.03], [2.51, 7.711, 17.668], [0.053, 5.131, 15.449], [8.784, 0.408, 14.866]]}, "run_times": ["melt and quench of 2 cells with the learned potential PET-MAD, 64 runs (166 atoms): 2,967 to 5,848 s each on 4 vCPUs (AMD EPYC, Intel Xeon).", "r²SCAN relaxation, 120 runs (166 atoms): 178 to 1,209 s each on 16 vCPUs (AMD EPYC, Intel Xeon).", "HSE06 single point, 3 runs (166 atoms): 631 to 930 s each on 16 vCPUs (AMD EPYC, Intel Xeon)."]}